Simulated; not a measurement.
{"formula": "Pd2Cu3Au", "space_group": "Cmmm", "property": "plasma frequency and Fermi velocity", "method": {"name": "r²SCAN", "program": "The DFT code and BoltzTraP2 26.3.1", "known_error": "In our tests on 28 metals, its plasma frequencies missed the measured ones by 13% in the median and were mostly too high, most of all in the magnets Fe and FeSn, at 1.7 and 2.6 times the measured."}, "notes": ["BoltzTraP2 interpolated the bands from 1035 irreducible k-points. The sums over the Fermi surface are at 300 K, without spin–orbit coupling. The plasma frequency is Drude's, unscreened. All electrons are taken to have one mean free path λ, which isn't calculated. Correlations that make electrons heavier are left out."], "values": {"plasma_frequency_eV": 5.92, "rms_fermi_velocity_1e5_m_per_s": 8.62, "resistivity_times_mean_free_path_1e-16_ohm_m2": 12.6, "lowest_plasma_frequency_eV": 5.85, "highest_plasma_frequency_eV": 6.05, "resistivity_times_mean_free_path_along_best_axis_1e-16_ohm_m2": 12.2, "resistivity_times_mean_free_path_along_worst_axis_1e-16_ohm_m2": 13.2}, "structure": {"cell": {"a": 4.02, "b": 12.059, "c": 3.377}, "sites": [["Pd", "4i", 0, 0.333, 0], ["Cu", "2c", 0.5, 0, 0.5], ["Cu", "4j", 0, 0.1696, 0.5], ["Au", "2a", 0, 0, 0]], "relaxed_in": "r²SCAN", "starting_structure": "a calculated one from the Alexandria database"}, "ground_state": {"method": "r²SCAN", "program": "dft", "energy_above_hull_meV_per_atom": 6, "magnetic_order": "none"}, "notes_on_the_results": {"notes": ["The plasma frequency is 6.05 eV along a, 5.87 along c and 5.85 along b, with a root mean square of 5.92. On their own k-mesh, these sums have 0.25 states per eV and atom at the Fermi level.", "The resistivity times λ is 12.2 × 10⁻¹⁶ Ω m² along a, 12.5 along c and 13.2 along b, with a harmonic mean of 12.6."]}, "run_times": {"this_property": ["r²SCAN single point with band energies, 3 runs (6 atoms, 576 k-points): from 19 s (bands at 156 k-points) to 29 s (bands at 320 k-points) on 4 vCPUs (AMD EPYC), summing to 75 s.", "r²SCAN single point with band energies, 2 runs (6 atoms, 576 k-points): 10 s (bands at 399 k-points) and 17 s (bands at 1,035 k-points) on 16 vCPUs (AMD EPYC).", "BoltzTraP2, band interpolation and Boltzmann transport, 3 runs (6 atoms, 6 bands): from 17 s (399 irreducible k-points) to 21 s (156 irreducible k-points) on 4 vCPUs (Intel Xeon), summing to 56 s.", "Together these used 16 vCPU-minutes."]}}